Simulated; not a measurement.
{"formula": "Tl3VS4", "space_group": "I-43m", "property": "formation and cohesive energy", "units": {"formation energy": "eV per atom", "cohesive energy": "eV per atom"}, "notes": ["The measured volume is a single paper's, mostly at room temperature, and other papers' can differ from it by 1 or 2%.", "These energies are for 0 K, without zero-point motion, and without spin–orbit coupling unless their method names it.", "The starting structure is a measured one from the Crystallography Open Database, with 8 atoms in the primitive cell.", "A method without structure_from relaxed the crystal itself. Its time sums all of its runs on this crystal, with any search of magnetic orders. A method with structure_from starts from that ground state, whose runs its time leaves out, and so does one with relaxed_again_from, which then relaxes the crystal by its own method. Runs on elements and free atoms, which many crystals share, are mostly left out too. Machines differ, so like runs' times can differ severalfold. K-points are counted before symmetry."], "calculated": {"the local density approximation": [{"method": "LDA", "program": "our DFT code", "notes": ["Its PAW files were made for PBE, and in tests two programs' LDA formation energies typically differed by 0.01 eV per atom, and by 0.02 in oxides."], "values": {"formation energy": -0.572}, "volume_above_measured_percent": -7.3, "vCPU_hours": 0.032, "longest_run": "Our DFT code, LDA relaxation (8 atoms, 4×4×4 k-mesh, 5 steps): 7 s on 4 vCPUs (AMD EPYC)"}], "GGAs": [{"method": "BLYP", "program": "our DFT code", "values": {"formation energy": -0.737}, "volume_above_measured_percent": 18.5, "vCPU_hours": 0.034, "longest_run": "Our DFT code, BLYP relaxation (8 atoms, 4×4×4 k-mesh, 6 steps): 8 s on 4 vCPUs (AMD EPYC)"}, {"method": "PBE", "program": "VASP 6.6.1", "values": {"formation energy": -0.62}, "volume_above_measured_percent": 7.1}, {"method": "PBE", "program": "our DFT code", "values": {"formation energy": -0.626}, "volume_above_measured_percent": 7.1, "vCPU_hours": 0.038, "longest_run": "Our DFT code, PBE single point (8 atoms, 4×4×4 k-mesh, spin-polarised): 8 s on 4 vCPUs (AMD EPYC)"}, {"method": "PBEsol", "program": "our DFT code", "values": {"formation energy": -0.581}, "volume_above_measured_percent": -2.5, "vCPU_hours": 0.036, "longest_run": "Our DFT code, PBEsol relaxation (8 atoms, 6×6×6 k-mesh, 4 steps): 8 s on 4 vCPUs (AMD EPYC)"}, {"method": "PBEsol", "program": "VASP 6.6.1", "values": {"formation energy": -0.577}, "volume_above_measured_percent": -2.4}, {"method": "revPBE", "program": "our DFT code", "values": {"formation energy": -0.618}, "volume_above_measured_percent": 14.2, "vCPU_hours": 0.034, "longest_run": "Our DFT code, revPBE relaxation (8 atoms, 4×4×4 k-mesh, 6 steps): 8 s on 4 vCPUs (AMD EPYC)"}, {"method": "RPBE", "program": "our DFT code", "values": {"formation energy": -0.63}, "volume_above_measured_percent": 17.1, "vCPU_hours": 0.036, "longest_run": "Our DFT code, RPBE single point (8 atoms, 4×4×4 k-mesh, spin-polarised): 8 s on 4 vCPUs (AMD EPYC)"}], "GGAs with dispersion forces": [{"method": "BEEF-vdW", "program": "VASP 6.6.1", "values": {"formation energy": -0.671}, "volume_above_measured_percent": 11.5}, {"method": "optB86b-vdW", "program": "VASP 6.6.1", "values": {"formation energy": -0.648}, "volume_above_measured_percent": 0.8}, {"method": "optB88-vdW", "program": "VASP 6.6.1", "values": {"formation energy": -0.699}, "volume_above_measured_percent": 3.4}, {"method": "PBE+D3", "program": "our DFT code", "values": {"formation energy": -0.607}, "volume_above_measured_percent": -0.2, "vCPU_hours": 0.038, "longest_run": "Our DFT code, PBE+D3 single point (8 atoms, 4×4×4 k-mesh, spin-polarised): 9 s on 4 vCPUs (AMD EPYC)"}, {"method": "rev-vdW-DF2", "program": "VASP 6.6.1", "values": {"formation energy": -0.653}, "volume_above_measured_percent": 1.6}, {"method": "revPBE+D3", "program": "our DFT code", "values": {"formation energy": -0.601}, "volume_above_measured_percent": -1.1, "vCPU_hours": 0.036, "longest_run": "Our DFT code, revPBE+D3 single point (8 atoms, 4×4×4 k-mesh, spin-polarised): 7 s on 4 vCPUs (AMD EPYC)"}, {"method": "rVV10", "program": "VASP 6.6.1", "values": {"formation energy": -0.669}, "volume_above_measured_percent": 4.3}, {"method": "vdW-DF-cx", "program": "VASP 6.6.1", "values": {"formation energy": -0.618}, "volume_above_measured_percent": -1.6}, {"method": "vdW-DF2", "program": "VASP 6.6.1", "values": {"formation energy": -0.81}, "volume_above_measured_percent": 16.2}, {"method": "vdW-DF3-opt2", "program": "VASP 6.6.1", "values": {"formation energy": -0.648}, "volume_above_measured_percent": 0.5}], "meta-GGAs": [{"method": "LAK", "program": "VASP 6.6.1", "values": {"formation energy": -0.811}, "volume_above_measured_percent": 11.9, "notes_on_the_results": {"notes": ["Its formation energy is from hcp Tl (space group P6_3/mmc), bcc V (space group Im-3m, antiferromagnetic in LAK, unlike the real metal) and orthorhombic S₈ (space group Fddd)."]}}, {"method": "MS2", "program": "VASP 6.6.1", "values": {"formation energy": -0.6}, "volume_above_measured_percent": 1.4}, {"method": "OFR2", "program": "VASP 6.6.1", "notes": ["In our tests this functional took one or more elements, which it isn't run on, to energies that seem too low by over 0.1 eV per atom. A compound could do the same."], "values": {"formation energy": -0.669}, "volume_above_measured_percent": -0.5}, {"method": "revTPSS", "program": "VASP 6.6.1", "notes": ["In our tests this functional took one or more elements, which it isn't run on, to energies that seem too low by over 0.1 eV per atom. A compound could do the same."], "values": {"formation energy": -0.582}, "volume_above_measured_percent": 1.0}, {"method": "r²SCAN", "program": "our DFT code", "values": {"formation energy": -0.738, "cohesive energy": 3.58}, "volume_above_measured_percent": 3.5, "vCPU_hours": 0.043, "longest_run": "Our DFT code, r²SCAN single point (8 atoms, 4×4×4 k-mesh, spin-polarised): 10 s on 4 vCPUs (AMD EPYC)"}, {"method": "r²SCAN", "program": "VASP 6.6.1", "values": {"formation energy": -0.744, "cohesive energy": 3.57}, "volume_above_measured_percent": 3.5}, {"method": "r²SCAN", "program": "ABINIT 10.8.3", "values": {"formation energy": -0.745}, "volume_above_measured_percent": 3.8}, {"method": "r²SCAN+D3", "program": "our DFT code", "values": {"formation energy": -0.721}, "volume_above_measured_percent": 0.5, "vCPU_hours": 0.049, "longest_run": "Our DFT code, r²SCAN+D3 single point (8 atoms, 4×4×4 k-mesh, spin-polarised): 10 s on 4 vCPUs (AMD EPYC)"}, {"method": "r²SCAN+D4", "program": "our DFT code", "values": {"formation energy": -0.74}, "volume_above_measured_percent": 1.5, "vCPU_hours": 0.051, "longest_run": "Our DFT code, r²SCAN+D4 single point with band energies (8 atoms, 4×4×4 k-mesh, bands at 32 k-points): 13 s on 4 vCPUs (Intel Xeon)"}, {"method": "r²SCAN+rVV10", "program": "our DFT code", "values": {"formation energy": -0.722, "cohesive energy": 3.76}, "volume_above_measured_percent": 0.0, "vCPU_hours": 0.05, "longest_run": "Our DFT code, r²SCAN+rVV10 single point (8 atoms, 4×4×4 k-mesh, spin-polarised): 10 s on 4 vCPUs (AMD EPYC)"}, {"method": "r²SCAN-L", "program": "VASP 6.6.1", "notes": ["In our tests this functional took one or more elements, which it isn't run on, to energies that seem too low by over 0.1 eV per atom. A compound could do the same."], "values": {"formation energy": -0.759}, "volume_above_measured_percent": 4.7}, {"method": "SCAN", "program": "VASP 6.6.1", "values": {"formation energy": -0.705}, "volume_above_measured_percent": 2.5, "notes_on_the_results": {"notes": ["Its formation energy is from hcp Tl (space group P6_3/mmc), bcc V (space group Im-3m, ferromagnetic in SCAN, unlike the real metal) and orthorhombic S₈ (space group Fddd)."]}}, {"method": "r²SCAN+rVV10, corrected for spin–orbit coupling", "program": "our DFT code", "structure_from": "r²SCAN+rVV10", "spin_orbit_shift_from": {"formation energy": "r²SCAN+rVV10+SOC in our DFT code"}, "values": {"formation energy": -0.667}, "vCPU_hours": 0.0089, "longest_run": "Our DFT code, r²SCAN+rVV10+SOC single point with band energies (8 atoms, 3×3×3 k-mesh, bands at 7 k-points): 8 s on 4 vCPUs (AMD EPYC)"}, {"method": "r²SCAN, corrected for spin–orbit coupling", "program": "our DFT code", "structure_from": "r²SCAN", "spin_orbit_shift_from": {"formation energy": "r²SCAN+SOC in our DFT code"}, "values": {"formation energy": -0.682}, "vCPU_hours": 0.01, "longest_run": "Our DFT code, r²SCAN+SOC single point with band energies (8 atoms, 3×3×3 k-mesh, bands at 9 k-points): 9 s on 4 vCPUs (AMD EPYC)"}], "hybrid functionals": [{"method": "B3LYP", "program": "our DFT code", "values": {}, "volume_above_measured_percent": 14.7, "vCPU_hours": 0.36, "longest_run": "Our DFT code, B3LYP relaxation (8 atoms, 3×3×3 k-mesh, 5 steps): 60 s on 16 vCPUs (Intel Xeon)"}, {"method": "HSE06", "program": "our DFT code", "values": {"formation energy": -0.671}, "volume_above_measured_percent": 5.5, "vCPU_hours": 0.28, "longest_run": "Our DFT code, HSE06 single point with band energies (8 atoms, 4×4×4 k-mesh, bands at 1 k-point): 22 s on 16 vCPUs (AMD EPYC)", "notes_on_the_results": {"notes": ["Its formation energy is from hcp Tl (space group P6_3/mmc), bcc V (space group Im-3m, ferromagnetic in the lowest state that our search found in HSE06, unlike the real metal; the moments lower it by about 35 meV per atom) and orthorhombic S₈ (space group Fddd)."]}}, {"method": "HSE06+D3", "program": "our DFT code", "values": {"formation energy": -0.623}, "volume_above_measured_percent": -3.5, "vCPU_hours": 0.16, "longest_run": "Our DFT code, HSE06+D3 relaxation (8 atoms, 3×3×3 k-mesh, 4 steps): 15 s on 16 vCPUs (AMD EPYC)", "notes_on_the_results": {"notes": ["Its formation energy is from hcp Tl (space group P6_3/mmc), bcc V (space group Im-3m, ferromagnetic in the lowest state that our search found in HSE06+D3, unlike the real metal; the moments lower it by about 35 meV per atom) and orthorhombic S₈ (space group Fddd)."]}}, {"method": "HSEsol", "program": "our DFT code", "values": {"formation energy": -0.642}, "volume_above_measured_percent": -1.4, "vCPU_hours": 0.4, "longest_run": "Our DFT code, HSEsol relaxation (8 atoms, 3×3×3 k-mesh, 5 steps): 62 s on 16 vCPUs (AMD EPYC)", "notes_on_the_results": {"notes": ["Its formation energy is from hcp Tl (space group P6_3/mmc), bcc V (space group Im-3m, ferromagnetic in the lowest state that our search found in HSEsol, unlike the real metal) and orthorhombic S₈ (space group Fddd)."]}}, {"method": "PBE0", "program": "our DFT code", "values": {}, "volume_above_measured_percent": 5.2, "vCPU_hours": 0.23, "longest_run": "Our DFT code, PBE0 single point with band energies (8 atoms, 4×4×4 k-mesh, bands at 1 k-point): 23 s on 16 vCPUs (AMD EPYC)"}, {"method": "r²SCAN0", "program": "our DFT code", "values": {}, "volume_above_measured_percent": 3.7, "vCPU_hours": 0.28, "longest_run": "Our DFT code, r²SCAN0 single point with band energies (8 atoms, 4×4×4 k-mesh, bands at 1 k-point): 27 s on 16 vCPUs (AMD EPYC)"}, {"method": "r²SCANh", "program": "our DFT code", "values": {}, "volume_above_measured_percent": 3.5, "vCPU_hours": 0.23, "longest_run": "Our DFT code, r²SCANh relaxation (8 atoms, 3×3×3 k-mesh, 4 steps): 26 s on 16 vCPUs (AMD EPYC)"}, {"method": "HSE06, corrected for spin–orbit coupling", "program": "our DFT code", "structure_from": "HSE06", "spin_orbit_shift_from": {"formation energy": "r²SCAN+SOC in our DFT code"}, "values": {"formation energy": -0.614}, "vCPU_hours": 0.35, "longest_run": "Our DFT code, HSE06+SOC single point with band energies (8 atoms, 3×3×3 k-mesh, bands at 2 k-points): 77 s on 16 vCPUs (AMD EPYC)", "notes_on_the_results": {"notes": ["Its formation energy is from hcp Tl (space group P6_3/mmc), bcc V (space group Im-3m, ferromagnetic in the lowest state that our search found in HSE06, unlike the real metal; the moments lower it by about 35 meV per atom) and orthorhombic S₈ (space group Fddd)."]}}]}, "without_a_value": [{"methods": ["AM05 in VASP"], "why": "It ran, and gave no value of this that we count. Its report says: Elemental S couldn't be calculated in AM05, so there is no formation energy."}, {"methods": ["PBE+U in our DFT code"], "why": "It ran, and gave no value of this that we count."}]}